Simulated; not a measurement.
{"formula": "CsK2FeH6", "space_group": "I4/mmm", "property": "band gap", "method": {"name": "HSE06, without phonons or spin–orbit coupling", "program": "dft", "known_error": "In our tests on 44 magnetic insulators of 3d metals, HSE06 missed the measured gap, mostly an edge of absorption, by 0.7 eV on average, and was usually too wide."}, "notes": ["Whether the gap is direct is judged in the zone of the magnetic cell, which is twice as large as the crystal's primitive cell and folds its bands.", "HSE06 can open a false gap in a magnetic chalcogenide, pnictide or intermetallic compound of V, Cr, Fe, Co or Ni that is really a metal, or make a real gap far too wide: in one of our tests three times the measured one.", "Excitations within a partly filled d shell can absorb light far below this gap.", "The remaining notes are on the crystal's structure and ground state.", "r²SCAN can choose the wrong magnetic order, or give one to a crystal that really has none.", "r²SCAN puts the magnetic metals Cr, Fe and Co too low in energy beside many of their compounds, so this crystal's energy above the hull may be too high."], "structure": {"cell": {"a": 5.739, "c": 9.253}, "sites": [["Cs", "2a", 0, 0, 0], ["K", "4d", 0, 0.5, 0.25], ["Fe", "2b", 0, 0, 0.5], ["H", "4e", 0, 0, 0.3244], ["H", "8j", 0.2218, 0.5, 0]], "relaxed_in": "r²SCAN", "starting_structure": "a calculated one, made by putting other elements into a structure from the Materials Project or the Crystallography Open Database and relaxing it with the learned potential PET-OMat"}, "values": {"band_gap_eV": 3.08, "gap_type": "direct", "least_direct_gap_eV": 3.08}, "ground_state": {"method": "r²SCAN", "program": "dft", "energy_above_hull_meV_per_atom": 33, "band_gap_eV": 1.16, "magnetic_order": "antiferromagnetic"}, "run_times": {"this_property": ["HSE06 single point with band energies (20 atoms, 32 k-points, bands at 1 k-point, spin-polarised): 24 s on 16 vCPUs (Intel Xeon)."]}}